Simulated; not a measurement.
{"material": "amorphous SiO₂/largely crystalline HfO₂ with an oxide layer of 50% Al and 50% Tm", "family": "dipole layers between amorphous silica and largely crystalline hafnia", "design": {"dopant": "Tm", "codopant": "Al", "share": 50}, "added_cations_1e14_per_cm2": {"Al": 3.63, "Tm": 3.63}, "method": "Learned potentials made this structure. NEP89 quenched the two films, and PET-MAD relaxed them, and then, with every mass set to 25 u, melted the middle of the stack at 5000 K, held it at 3200 K for 4.5 ps, cooled it to 1400 K in 9 ps and then to 100 K, and relaxed it. r²SCAN in our DFT code at 500 eV (PAW, Γ point, dipole correction) then relaxed it for up to 12 steps, towards 0.12 eV/Å. Atoms tagged 0 stayed where the potentials put them, and those tagged 2 moved as one body. The undoped stacks' and crystalline oxides' values were calculated beforehand in our DFT code, with the same PAW files. A threshold shift is the vacuum step of a blank, which is the same stack with a layer of HfO₂, less this stack's. The learned potential is poor for open 4f shells, so it melted Lu in place of Tm, and only the DFT relaxation tells the two apart. There Tm is trivalent, with its 4f electrons held in the core, so their levels are left out of the gap.", "check_against_measurements": "This method missed its check: for six elements, differences between mean shifts were 0.32 V off, where 0.25 was allowed and predicting no change gives 0.44. That supports a large change's direction, and not its size. The other quantities are unchecked. Measured with Al alone, in other stacks: +40 mV for each 10¹⁴/cm² (Suarez-Segovia et al., IEEE Electron Device Letters), and +0.12 V for 0.56 nm of its oxide (Zheng et al., IEEE Transactions on Electron Devices, 2022). No measured shift was compared for Tm.", "limits": "There is no silicon channel, gate metal or fixed charge, and the layer was put at the interface by hand. The potentials have no explicit long-range electrostatics. PET-MAD's energies favour large dipoles more than r²SCAN's do, so it probably exaggerates differences between layers. The slab's free faces can set its gap. The melt's height is fixed by an assumed volume for each oxide, which the added thickness mostly repeats.", "note": "This is one small glass. Its step scatters from glass to glass by 0.6 to 1.2 V, depending on the layer, so only the mean of many is a prediction. A state's shares are as our DFT code divides it among the atoms, and another division would give other shares.", "caution": "Some of these results are doubtful; see the notes after them.", "zero_of_the_shifts": "The blank only adds HfO₂ to HfO₂, which should shift nothing, yet its vacuum step lies 0.26 ± 0.05 V from that of the stack with no layer, for an unknown cause. So the zero of these shifts is unsure by about that much, and those from the blank were mostly more negative than the measured ones. This layer's mean shift is negative from the blank and positive from the stack with no layer, so the calculation doesn't show which way it moves a threshold.", "threshold_shift_of_all_cells_V": {"mean": -0.088, "standard_error": 0.086, "cells": 127, "mean_from_the_stack_with_no_layer": 0.173}, "r2SCAN": {"vacuum_step_hafnia_less_silica_eV": 0.865, "slab_gap_eV": 2.418, "highest_filled_state_shares": {"O": 0.96, "Si": 0.0, "Hf": 0.04, "Al": 0.0, "Tm": 0.0}, "lowest_empty_state_shares": {"O": 0.54, "Si": 0.42, "Hf": 0.01, "Al": 0.02, "Tm": 0.02}, "threshold_shift_V": -2.509, "largest_force_left_eV_per_angstrom": 0.104, "dopants": {"Al": {"effective_coordination_number": 4.01, "oxygen_bond_angstrom": 1.791, "share_of_its_oxygens_on_Si": 0.33, "share_of_its_oxygens_on_Hf": 0.67}, "Tm": {"effective_coordination_number": 5.37, "oxygen_bond_angstrom": 2.195, "share_of_its_oxygens_on_Si": 0.39, "share_of_its_oxygens_on_Hf": 0.67}}, "Si_O_Si_bridges": 42, "oxygens_on_one_Si": 11, "O_O_bonds": 0}, "structure_from_the_learned_potentials": {"cell_angstrom": [10.5, 10.5, 29.0], "elements": "O O O O O O Si Si Si O O O Si O Si Si Si Si O O O O O Si O O O Si O O Si O O O Si O O O Si O O Si O O O O O Si Si O Si O O O O O Si O O Si O Si O Si Si Si O O Si O O O O Hf Hf O Hf Hf O O Hf O O O Hf O O O O O O O Hf O Hf O O O O O Hf Hf O O O Hf Hf Hf O Hf O Hf O O O Hf O Hf O O O O O Hf O O O O O Hf O O Hf O Hf O O O Hf O O Hf Hf O O O O O O O Al Al O Tm O Al Tm Al O Tm O O Tm O", "tags": "11001100000011010001100001110101101101101100000100001011100001010101011112222112122221212122212121222122211211112112121221211112221211111111221211111111111111111111", "positions_angstrom": [[8.663, 3.889, 12.1], [2.456, 7.322, 12.738], [2.245, 6.961, 6.078], [9.739, 0.756, 5.291], [0.136, 1.152, 10.966], [6.158, 9.836, 10.903], [4.377, 3.445, 6.859], [8.325, 4.834, 6.64], [2.793, 5.748, 7.006], [3.972, 4.904, 6.227], [1.731, 2.239, 8.929], [9.006, 8.667, 5.619], [5.732, 7.754, 14.348], [9.08, 5.793, 16.238], [6.05, 4.673, 8.868], [7.463, 0.123, 11.42], [5.438, 9.182, 6.696], [8.047, 7.608, 6.416], [8.058, 1.578, 7.062], [2.505, 2.229, 11.349], [4.213, 8.11, 10.27], [2.16, 9.079, 7.829], [0.265, 2.458, 6.868], [9.608, 6.411, 8.65], [4.755, 3.789, 8.42], [6.955, 3.665, 9.755], [0.592, 8.236, 14.932], [10.343, 10.065, 11.209], [3.973, 8.956, 6.02], [5.691, 6.091, 9.469], [6.451, 1.424, 6.94], [8.755, 9.714, 11.132], [3.294, 5.07, 13.592], [10.213, 9.863, 7.498], [9.476, 4.391, 10.872], [0.331, 3.684, 10.513], [1.187, 9.284, 5.421], [3.678, 5.734, 11.022], [3.862, 1.321, 11.382], [9.506, 5.06, 7.752], [9.302, 5.817, 10.185], [3.677, 6.308, 12.595], [5.422, 9.258, 8.339], [1.712, 4.614, 7.478], [3.032, 2.526, 6.746], [6.487, 8.022, 6.289], [5.645, 2.652, 6.228], [4.151, 6.599, 9.748], [9.346, 2.083, 6.202], [3.34, 6.514, 8.319], [2.411, 8.58, 6.293], [6.914, 4.845, 7.486], [6.202, 9.248, 13.923], [8.411, 7.38, 8.025], [0.608, 9.347, 9.995], [0.215, 9.535, 12.678], [1.194, 2.262, 10.446], [0.404, 7.352, 8.422], [8.251, 6.157, 5.703], [1.647, 2.975, 7.5], [6.047, 0.08, 6.136], [9.99, 8.547, 13.76], [5.942, 1.275, 8.473], [6.348, 2.129, 9.838], [10.173, 9.781, 5.877], [4.91, 9.494, 9.875], [8.738, 3.546, 5.718], [3.798, 0.132, 10.253], [0.667, 8.96, 8.442], [7.648, 1.437, 10.494], [9.684, 7.047, 13.239], [5.144, 2.207, 10.898], [0.682, 4.196, 17.421], [2.025, 4.35, 22.176], [9.022, 4.344, 22.182], [0.273, 0.208, 21.885], [0.278, 6.933, 23.278], [7.263, 2.83, 19.594], [2.605, 10.145, 15.543], [7.276, 5.459, 21.898], [6.723, 3.132, 16.228], [7.276, 0.21, 21.892], [5.527, 5.79, 23.709], [0.257, 2.93, 21.694], [3.774, 1.68, 23.277], [0.059, 0.811, 16.681], [2.023, 0.54, 23.695], [5.74, 4.896, 16.317], [5.522, 2.978, 23.662], [1.907, 9.436, 20.019], [2.033, 8.233, 23.641], [3.792, 8.182, 21.689], [0.269, 1.682, 23.277], [9.928, 1.908, 14.094], [3.783, 6.935, 23.277], [9.015, 2.95, 16.717], [9.029, 8.23, 23.655], [10.499, 6.295, 18.804], [2.029, 5.793, 23.701], [2.016, 2.98, 23.644], [5.528, 9.595, 22.173], [0.346, 8.147, 19.565], [9.025, 0.535, 23.702], [3.777, 0.21, 21.883], [5.533, 8.232, 23.652], [3.749, 1.196, 14.834], [5.941, 0.193, 17.791], [5.528, 4.344, 22.185], [4.211, 9.645, 18.046], [5.606, 5.334, 18.39], [2.302, 6.899, 19.591], [0.922, 9.477, 16.459], [5.519, 0.535, 23.7], [2.355, 2.609, 15.349], [7.15, 9.088, 17.746], [7.272, 1.681, 23.284], [7.314, 4.112, 17.991], [9.024, 9.594, 22.175], [5.023, 0.057, 15.977], [9.031, 5.788, 23.706], [3.782, 2.931, 21.696], [7.568, 3.498, 14.383], [3.78, 5.457, 21.893], [0.341, 2.94, 15.547], [7.529, 0.835, 16.005], [7.688, 6.568, 18.435], [5.034, 2.654, 15.205], [9.015, 2.978, 23.66], [7.27, 2.928, 21.699], [2.026, 9.599, 22.169], [10.072, 8.674, 17.677], [0.274, 5.456, 21.892], [3.644, 8.403, 19.554], [7.596, 0.836, 12.952], [9.302, 4.828, 18.046], [5.256, 7.1, 19.27], [5.793, 2.17, 17.958], [5.723, 4.181, 20.02], [1.886, 5.839, 17.857], [5.665, 9.58, 20.02], [0.272, 8.181, 21.692], [7.28, 6.935, 23.284], [7.148, 8.175, 19.58], [7.282, 8.179, 21.694], [2.202, 5.917, 15.928], [8.837, 9.27, 14.669], [8.889, 3.984, 19.926], [0.033, 4.511, 14.344], [4.629, 7.804, 15.542], [5.143, 6.91, 13.058], [8.504, 2.462, 13.335], [8.917, 1.218, 17.159], [3.666, 4.924, 17.923], [3.766, 4.456, 15.591], [9.013, 8.933, 20.067], [3.802, 9.08, 16.398], [1.317, 6.247, 14.116], [7.412, 10.323, 14.517], [7.096, 7.004, 14.881], [8.326, 7.715, 16.622], [2.305, 8.236, 17.349], [8.024, 1.134, 18.683], [8.507, 5.468, 14.254], [4.012, 0.864, 12.902]]}, "structure_after_r2SCAN": {"cell_angstrom": [10.5, 10.5, 29.0], "elements": "O O O O O O Si Si Si O O O Si O Si Si Si Si O O O O O Si O O O Si O O Si O O O Si O O O Si O O Si O O O O O Si Si O Si O O O O O Si O O Si O Si O Si Si Si O O Si O O O O Hf Hf O Hf Hf O O Hf O O O Hf O O O O O O O Hf O Hf O O O O O Hf Hf O O O Hf Hf Hf O Hf O Hf O O O Hf O Hf O O O O O Hf O O O O O Hf O O Hf O Hf O O O Hf O O Hf Hf O O O O O O O Al Al O Tm O Al Tm Al O Tm O O Tm O", "tags": "11001100000011010001100001110101101101101100000100001011100001010101011112222112122221212122212121222122211211112112121221211112221211111111221211111111111111111111", "positions_angstrom": [[8.682, 3.802, 12.016], [2.418, 7.16, 12.601], [2.245, 6.961, 6.078], [9.739, 0.756, 5.291], [0.153, 1.148, 10.954], [6.162, 9.773, 10.843], [4.377, 3.445, 6.859], [8.325, 4.834, 6.64], [2.793, 5.748, 7.006], [3.972, 4.904, 6.227], [1.731, 2.239, 8.929], [9.006, 8.667, 5.619], [5.7, 7.584, 14.2], [9.026, 5.577, 16.105], [6.05, 4.673, 8.868], [7.472, 0.052, 11.337], [5.438, 9.182, 6.696], [8.047, 7.608, 6.416], [8.058, 1.578, 7.062], [2.552, 2.192, 11.342], [4.188, 8.078, 10.264], [2.16, 9.079, 7.829], [0.265, 2.458, 6.868], [9.608, 6.411, 8.65], [4.755, 3.789, 8.42], [6.923, 3.652, 9.75], [0.533, 8.063, 14.827], [10.351, 10.052, 11.184], [3.973, 8.956, 6.02], [5.709, 6.114, 9.422], [6.451, 1.424, 6.94], [8.777, 9.68, 11.0], [3.236, 4.9, 13.455], [10.213, 9.863, 7.498], [9.621, 4.442, 10.958], [0.468, 3.725, 10.592], [1.187, 9.284, 5.421], [3.684, 5.608, 10.912], [3.881, 1.253, 11.342], [9.506, 5.06, 7.752], [9.39, 5.817, 10.185], [3.642, 6.145, 12.495], [5.422, 9.258, 8.339], [1.712, 4.614, 7.478], [3.032, 2.526, 6.746], [6.487, 8.022, 6.289], [5.645, 2.652, 6.228], [4.16, 6.574, 9.731], [9.346, 2.083, 6.202], [3.34, 6.514, 8.319], [2.411, 8.58, 6.293], [6.914, 4.845, 7.486], [6.162, 9.07, 13.74], [8.411, 7.38, 8.025], [0.659, 9.367, 9.978], [0.18, 9.435, 12.623], [1.231, 2.257, 10.467], [0.404, 7.352, 8.422], [8.251, 6.157, 5.703], [1.647, 2.975, 7.5], [6.047, 0.08, 6.136], [9.94, 8.399, 13.658], [5.942, 1.275, 8.473], [6.354, 2.117, 9.842], [10.173, 9.781, 5.877], [4.891, 9.456, 9.864], [8.738, 3.546, 5.718], [3.8, 0.125, 10.155], [0.667, 8.96, 8.442], [7.659, 1.392, 10.441], [9.648, 6.9, 13.101], [5.166, 2.159, 10.916], [0.626, 3.943, 17.28], [1.918, 4.075, 22.012], [8.915, 4.069, 22.018], [0.166, -0.066, 21.72], [0.172, 6.659, 23.113], [7.176, 2.594, 19.454], [2.56, 9.953, 15.415], [7.169, 5.184, 21.733], [6.679, 2.902, 16.099], [7.169, -0.065, 21.727], [5.421, 5.515, 23.544], [0.151, 2.655, 21.529], [3.668, 1.406, 23.113], [0.023, 0.615, 16.552], [1.916, 0.266, 23.53], [5.711, 4.689, 16.157], [5.415, 2.703, 23.498], [1.796, 9.183, 19.839], [1.926, 7.959, 23.476], [3.685, 7.908, 21.525], [0.163, 1.407, 23.112], [9.928, 1.721, 13.948], [3.676, 6.661, 23.113], [8.968, 2.736, 16.562], [8.922, 7.956, 23.49], [10.415, 6.043, 18.642], [1.922, 5.519, 23.536], [1.91, 2.705, 23.479], [5.422, 9.32, 22.009], [0.251, 7.882, 19.44], [8.918, 0.261, 23.538], [3.671, -0.065, 21.718], [5.426, 7.957, 23.488], [3.712, 0.988, 14.726], [5.874, -0.03, 17.687], [5.421, 4.07, 22.021], [4.115, 9.481, 17.895], [5.542, 5.101, 18.23], [2.207, 6.665, 19.425], [0.904, 9.282, 16.371], [5.413, 0.26, 23.536], [2.316, 2.407, 15.206], [7.069, 8.863, 17.594], [7.166, 1.407, 23.12], [7.252, 3.876, 17.846], [8.917, 9.32, 22.011], [5.003, -0.167, 15.828], [8.924, 5.513, 23.542], [3.676, 2.656, 21.532], [7.522, 3.314, 14.251], [3.673, 5.183, 21.728], [0.313, 2.757, 15.424], [7.486, 0.658, 15.864], [7.609, 6.336, 18.29], [4.995, 2.438, 15.068], [8.909, 2.704, 23.496], [7.164, 2.654, 21.535], [1.92, 9.324, 22.005], [10.041, 8.449, 17.536], [0.168, 5.181, 21.727], [3.548, 8.183, 19.376], [7.569, 0.705, 12.868], [9.234, 4.577, 17.91], [5.152, 6.878, 19.059], [5.715, 1.947, 17.803], [5.636, 3.944, 19.847], [1.824, 5.594, 17.717], [5.572, 9.34, 19.854], [0.166, 7.906, 21.527], [7.174, 6.66, 23.12], [7.044, 7.929, 19.431], [7.175, 7.905, 21.53], [2.126, 5.695, 15.789], [8.768, 9.103, 14.536], [8.804, 3.736, 19.778], [-0.024, 4.329, 14.192], [4.576, 7.616, 15.367], [5.123, 6.725, 12.913], [8.504, 2.312, 13.241], [8.875, 1.009, 17.024], [3.604, 4.68, 17.742], [3.723, 4.242, 15.461], [8.908, 8.672, 19.902], [3.762, 8.882, 16.249], [1.249, 6.07, 13.989], [7.332, 10.149, 14.401], [7.06, 6.854, 14.746], [8.301, 7.514, 16.516], [2.301, 8.007, 17.191], [7.952, 0.918, 18.523], [8.429, 5.286, 14.136], [4.008, 0.658, 12.804]]}, "notes_on_the_results": {"known_limit": "Where our DFT code holds a lanthanide's 4f shell in the core, it uses pslibrary's PAW files with an added f projector. That projector was set by agreement with VASP, so a repeat in VASP isn't wholly independent. "}, "run_times": ["melt and quench of 2 cells with the learned potential PET-MAD, 64 runs (164 atoms): 3,037 to 5,929 s each on 4 vCPUs (AMD EPYC, Intel Xeon).", "r²SCAN relaxation in our DFT code, 127 runs (164 atoms): 94 to 840 s each on 16 vCPUs (AMD EPYC, Intel Xeon).", "HSE06 single point in our DFT code, 4 runs (164 atoms): 530 to 1,198 s each on 16 vCPUs (AMD EPYC, Intel Xeon)."]}